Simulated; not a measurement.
{"formula": "IrS2", "space_group": "Pnma", "property": "point defect", "of": {"defect": "interstitial H"}, "method": {"name": "HSE06 supercell at one k-point, with the atoms held where r²SCAN left them after a search in PBEsol, and corrected for its size", "program": "VASP 6.6.1, with our DFT code for the band gap and the permittivities, and pydefect 0.10.1 for the correction", "known_error": "This sort of defect wasn't checked systematically, but donors' levels deeper than 0.1 eV were 0.3 eV from measured ones on average, and anion vacancies' 0.5 eV."}, "notes": ["Charges from +1 to −1 were calculated, in a supercell of 96 atoms whose images lie 9.1 Å apart. There, at one mean-value k-point, away from Γ, VASP relaxed 13 defect structures with PBEsol, and then, with r²SCAN, the best at each charge that the defect held. A relaxation stops, often at its first step in the second functional, once it is predicted to gain under 4 meV more in the first or 8 meV in the second, and that gain is counted. One that runs out of steps may have up to 50 meV left. The size correction (after Kumagai and Oba) uses a static permittivity of 14.5 to 18.8 by axis.", "Only its likeliest places were calculated, so a lower one may have been missed. Only the nearest neighbours are listed, so longer bonds may be left out."], "caution": "The crystal's structure or ground state is in some doubt; see the notes after the results.", "structure": {"cell": {"a": 19.949, "b": 3.58, "c": 5.655}, "sites": [["Ir", "4c", 0.0773, 0.25, 0.0733], ["Ir", "4c", 0.3038, 0.25, 0.0588], ["S", "4c", 0.1237, 0.25, 0.4531], ["S", "4c", 0.2633, 0.25, 0.6792], ["S", "4c", 0.3591, 0.25, 0.4366], ["S", "4c", 0.4914, 0.25, 0.723]], "relaxed_in": "r²SCAN", "starting_structure": "a measured one from the Crystallography Open Database"}, "values": {"host_band_gap_eV": 1.13, "stable_charges": [1, -1], "transition_levels": [{"charges": "+1/-1", "above_valence_band_eV": 0.79, "below_conduction_band_eV": 0.35}]}, "ground_state": {"method": "r²SCAN", "program": "our DFT code", "energy_above_hull_meV_per_atom": 0, "magnetic_order": "none"}, "notes_on_the_results": {"notes": ["VASP then ran HSE06 on two of the defect's structures and on the perfect cell, with the atoms held. Those are the states that were stable in r²SCAN or might become so, and the hybrid hasn't tested any other charge. The valence-band top is the perfect cell's highest level, moved by r²SCAN's step from its k-point to the true top, and the gap of 1.1 eV is HSE06's by our DFT code. These values leave out spin–orbit coupling, which hardly changes the ground state's gap.", "As the Fermi level rises through the gap, the defect's charge goes from +1 to −1. (+1/−1) lies 0.79 eV above the valence-band top and 0.35 eV below the conduction-band bottom. It takes more than one electron at once (negative U), and there the charge 0 lies 0.29 eV higher by a hydrogen-like estimate.", "Counting from the valence-band top, the study from r²SCAN's energies, in the same gap, has (+1/−1) at 0.77 eV.", "At a charge of +1, it has 1 S at 1.37 Å. At a charge of −1, it has 1 S at 1.33 Å.", "The remaining notes are on the crystal's structure and ground state.", "Only estimates put some other structures of this formula higher, so one may still be lower. They rest partly on stored DFT results in our DFT code's r²SCAN, and partly on a structure that a learned potential relaxed, and DFT didn't.", "At its size, the gap in r²SCAN is typically 20 to 40% too narrow, by our tests, and can be under half the real one."]}, "run_times": {"this_property": ["Our DFT code, r²SCAN single point (24 atoms, 24 k-points): 14 s on 4 vCPUs (AMD EPYC).", "Our DFT code, HSE06 single point with band energies (24 atoms, 42 k-points, bands at 4 k-points): 3.2 min on 32 vCPUs (AMD EPYC).", "Our DFT code, r²SCAN single point with band energies (24 atoms, 80 k-points, bands at 4 k-points): 9 s on 16 vCPUs (AMD EPYC).", "Our DFT code, r²SCAN DFPT Γ-point phonons, permittivity and Born charges with their ground state (24 atoms, 96 k-points, further k-points of its own for the field's response): 4.4 min on 16 vCPUs (AMD EPYC).", "pydefect, finite-size charge corrections, 15 runs: 2 to 3 s each on 4 vCPUs, summing to 32 s.", "Its runs, timed or not, include those on the perfect crystal, and the semilocal search for the defect's structures."]}}